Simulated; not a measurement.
{"series": "A free film of rutile (P4₂/mnm) GeO2 with (101) faces, 6 layers of cations thick, in a 2×1 cell, at its crystal's own lattice, with n × (O replaced by 2 F) on each face of the cell", "what_changes": "the number n", "about": "These values are gathered from the members' own records, and the series may have further members that aren't given here. A pair of members is compared in the methods that have both. The methods disagree on it if two put it in opposite orders, each by more than any stated margin, and it's otherwise too close to tell if one is within that margin. Signs are counted likewise. A percentage is null where the mean size is within the margin. Agreement between methods doesn't show that they're right.", "quantities": [{"quantity": "the mean surface energy of its two faces, against free HF and H2O at 0 K, in J/m²", "methods_and_checks": ["Single points, in VASP unless another code is named, on r²SCAN+rVV10 structures that the learned potential PET-MAD searched, at 0 K with static nuclei. One-shot HSE06 is HSE06's energy and levels on r²SCAN+rVV10's orbitals, without self-consistency. It hasn't been checked against measurements. A search with twice the effort, from another seed, found a lower form, by over 0.02 J/m², in 3 of 34 films with an ending or moved ions that keep their phase. The largest gain was 0.09 J/m², or 8% of their mean surface energy. The records give the forms so found, but a film with no such start may have missed as much."], "members": [{"member": "n = 1", "r²SCAN+rVV10": 1.438, "r²SCAN": 1.183, "PBEsol": 1.048, "LDA": 1.304, "one-shot HSE06": 1.05}, {"member": "n = 2", "note": "It was cut through a plane of cations, which left at least one face grooved or stepped, with its outer plane only partly filled. Its layers here are equal groups of cations in order of their heights as cut, and one may span two planes. It lies on another cut of the crystal than the one that breaks the fewest bonds, on which it ended higher or left its phase. Like films may lie on either cut, and a difference between them can be mainly due to that. The bare film that its change counts from lies on another cut of the crystal, so that change includes rearranging the film from one cut to the other.", "r²SCAN+rVV10": 0.728, "r²SCAN": 0.505, "PBEsol": 0.48, "LDA": 0.606, "one-shot HSE06": 0.408}], "agreement": {"margin": 0.02, "all methods": {"on_each_member's_sign": {"agree": 2, "disagree": 0}, "on_each_pair's_order": {"agree": 1, "disagree": 0}}, "r²SCAN against r²SCAN+rVV10": {"on_each_member's_sign": {"agree": 2, "disagree": 0}, "on_each_pair's_order": {"agree": 1, "disagree": 0}, "mean_difference": -0.239, "mean_absolute_difference_as_percent_of_the_mean_size": 22.1, "mean_absolute_difference_in_changes_between_members_as_percent_of_their_mean_size": 4.5}, "PBEsol against r²SCAN+rVV10": {"on_each_member's_sign": {"agree": 2, "disagree": 0}, "on_each_pair's_order": {"agree": 1, "disagree": 0}, "mean_difference": -0.319, "mean_absolute_difference_as_percent_of_the_mean_size": 29.5, "mean_absolute_difference_in_changes_between_members_as_percent_of_their_mean_size": 20.0}, "LDA against r²SCAN+rVV10": {"on_each_member's_sign": {"agree": 2, "disagree": 0}, "on_each_pair's_order": {"agree": 1, "disagree": 0}, "mean_difference": -0.128, "mean_absolute_difference_as_percent_of_the_mean_size": 11.8, "mean_absolute_difference_in_changes_between_members_as_percent_of_their_mean_size": 1.7}, "one-shot HSE06 against r²SCAN+rVV10": {"on_each_member's_sign": {"agree": 2, "disagree": 0}, "on_each_pair's_order": {"agree": 1, "disagree": 0}, "mean_difference": -0.354, "mean_absolute_difference_as_percent_of_the_mean_size": 32.7, "mean_absolute_difference_in_changes_between_members_as_percent_of_their_mean_size": 9.6}}}, {"quantity": "the film's energy over the compound's usual crystal, against free HF and H2O at 0 K, in meV per cation", "methods_and_checks": ["Single points, in VASP unless another code is named, on r²SCAN+rVV10 structures that the learned potential PET-MAD searched, at 0 K with static nuclei. One-shot HSE06 is HSE06's energy and levels on r²SCAN+rVV10's orbitals, without self-consistency. It hasn't been checked against measurements. A search with twice the effort, from another seed, found a lower form, by over 0.02 J/m², in 3 of 34 films with an ending or moved ions that keep their phase. The largest gain was 0.09 J/m², or 8% of their mean surface energy. The records give the forms so found, but a film with no such start may have missed as much."], "members": [{"member": "n = 1", "r²SCAN+rVV10": 346.5, "r²SCAN": 285.1, "PBEsol": 252.6, "LDA": 314.3, "one-shot HSE06": 253.1}, {"member": "n = 2", "note": "It was cut through a plane of cations, which left at least one face grooved or stepped, with its outer plane only partly filled. Its layers here are equal groups of cations in order of their heights as cut, and one may span two planes. It lies on another cut of the crystal than the one that breaks the fewest bonds, on which it ended higher or left its phase. Like films may lie on either cut, and a difference between them can be mainly due to that. The bare film that its change counts from lies on another cut of the crystal, so that change includes rearranging the film from one cut to the other.", "r²SCAN+rVV10": 175.5, "r²SCAN": 121.6, "PBEsol": 115.6, "LDA": 146.0, "one-shot HSE06": 98.4}], "agreement": {"margin": 3.0, "all methods": {"on_each_member's_sign": {"agree": 2, "disagree": 0}, "on_each_pair's_order": {"agree": 1, "disagree": 0}}, "r²SCAN against r²SCAN+rVV10": {"on_each_member's_sign": {"agree": 2, "disagree": 0}, "on_each_pair's_order": {"agree": 1, "disagree": 0}, "mean_difference": -57.6, "mean_absolute_difference_as_percent_of_the_mean_size": 22.1, "mean_absolute_difference_in_changes_between_members_as_percent_of_their_mean_size": 4.4}, "PBEsol against r²SCAN+rVV10": {"on_each_member's_sign": {"agree": 2, "disagree": 0}, "on_each_pair's_order": {"agree": 1, "disagree": 0}, "mean_difference": -76.9, "mean_absolute_difference_as_percent_of_the_mean_size": 29.5, "mean_absolute_difference_in_changes_between_members_as_percent_of_their_mean_size": 19.9}, "LDA against r²SCAN+rVV10": {"on_each_member's_sign": {"agree": 2, "disagree": 0}, "on_each_pair's_order": {"agree": 1, "disagree": 0}, "mean_difference": -30.8, "mean_absolute_difference_as_percent_of_the_mean_size": 11.8, "mean_absolute_difference_in_changes_between_members_as_percent_of_their_mean_size": 1.6}, "one-shot HSE06 against r²SCAN+rVV10": {"on_each_member's_sign": {"agree": 2, "disagree": 0}, "on_each_pair's_order": {"agree": 1, "disagree": 0}, "mean_difference": -85.2, "mean_absolute_difference_as_percent_of_the_mean_size": 32.7, "mean_absolute_difference_in_changes_between_members_as_percent_of_their_mean_size": 9.5}}}, {"quantity": "the film's gap, in eV", "methods_and_checks": ["Single points, in VASP unless another code is named, on r²SCAN+rVV10 structures that the learned potential PET-MAD searched, at 0 K with static nuclei. One-shot HSE06 is HSE06's energy and levels on r²SCAN+rVV10's orbitals, without self-consistency. The crystals' ionisation energies in HSE06, one-shot or self-consistent, against 9 from photoemission on oxides and GaN: 7% off on average (our mark is 10%), and 3 are too large in size; the changes between them are 71% off (mark 50%), and 24 of 27 go the right way. This missed our marks. A search with twice the effort, from another seed, found a lower form, by over 0.02 J/m², in 3 of 34 films with an ending or moved ions that keep their phase. The largest gain was 0.09 J/m², or 8% of their mean surface energy. The records give the forms so found, but a film with no such start may have missed as much. One-shot gaps are wider than self-consistent ones by 10% in TiO2, 32% in CeO2, and within 5% of them in our other compounds that had both."], "members": [{"member": "n = 1", "r²SCAN+rVV10": 2.86, "one-shot HSE06": 4.06}, {"member": "n = 2", "note": "It was cut through a plane of cations, which left at least one face grooved or stepped, with its outer plane only partly filled. Its layers here are equal groups of cations in order of their heights as cut, and one may span two planes. It lies on another cut of the crystal than the one that breaks the fewest bonds, on which it ended higher or left its phase. Like films may lie on either cut, and a difference between them can be mainly due to that. The bare film that its change counts from lies on another cut of the crystal, so that change includes rearranging the film from one cut to the other.", "r²SCAN+rVV10": 2.95, "one-shot HSE06": 4.17}], "agreement": {"margin": 0.05, "one-shot HSE06 against r²SCAN+rVV10": {"on_each_member's_sign": {"agree": 2, "disagree": 0}, "on_each_pair's_order": {"agree": 1, "disagree": 0}, "mean_difference": 1.21, "mean_absolute_difference_as_percent_of_the_mean_size": 41.7, "mean_absolute_difference_in_changes_between_members_as_percent_of_their_mean_size": 22.2}}}, {"quantity": "the crystal's ionisation energy through the film's faces, as their mean, in eV", "methods_and_checks": ["Single points, in VASP unless another code is named, on r²SCAN+rVV10 structures that the learned potential PET-MAD searched, at 0 K with static nuclei. One-shot HSE06 is HSE06's energy and levels on r²SCAN+rVV10's orbitals, without self-consistency. The crystals' ionisation energies in HSE06, one-shot or self-consistent, against 9 from photoemission on oxides and GaN: 7% off on average (our mark is 10%), and 3 are too large in size; the changes between them are 71% off (mark 50%), and 24 of 27 go the right way. This missed our marks. A search with twice the effort, from another seed, found a lower form, by over 0.02 J/m², in 3 of 34 films with an ending or moved ions that keep their phase. The largest gain was 0.09 J/m², or 8% of their mean surface energy. The records give the forms so found, but a film with no such start may have missed as much. One-shot gaps are wider than self-consistent ones by 10% in TiO2, 32% in CeO2, and within 5% of them in our other compounds that had both."], "members": [{"member": "n = 1", "r²SCAN+rVV10": 9.28, "one-shot HSE06": 10.17}, {"member": "n = 2", "note": "It was cut through a plane of cations, which left at least one face grooved or stepped, with its outer plane only partly filled. Its layers here are equal groups of cations in order of their heights as cut, and one may span two planes. It lies on another cut of the crystal than the one that breaks the fewest bonds, on which it ended higher or left its phase. Like films may lie on either cut, and a difference between them can be mainly due to that. The bare film that its change counts from lies on another cut of the crystal, so that change includes rearranging the film from one cut to the other.", "r²SCAN+rVV10": 8.57, "one-shot HSE06": 9.47}], "agreement": {"margin": 0.05, "one-shot HSE06 against r²SCAN+rVV10": {"on_each_member's_sign": {"agree": 2, "disagree": 0}, "on_each_pair's_order": {"agree": 1, "disagree": 0}, "mean_difference": 0.895, "mean_absolute_difference_as_percent_of_the_mean_size": 10.0, "mean_absolute_difference_in_changes_between_members_as_percent_of_their_mean_size": 1.4}}}, {"quantity": "the energy of the change from the bare film, against free HF and H2O at 0 K, in eV for each (O replaced by 2 F)", "methods_and_checks": ["Single points, in VASP unless another code is named, on r²SCAN+rVV10 structures that the learned potential PET-MAD searched, at 0 K with static nuclei. One-shot HSE06 is HSE06's energy and levels on r²SCAN+rVV10's orbitals, without self-consistency. It hasn't been checked against measurements. A search with twice the effort, from another seed, found a lower form, by over 0.02 J/m², in 3 of 34 films with an ending or moved ions that keep their phase. The largest gain was 0.09 J/m², or 8% of their mean surface energy. The records give the forms so found, but a film with no such start may have missed as much."], "members": [{"member": "n = 1", "r²SCAN+rVV10": -1.811, "r²SCAN": -1.759, "PBEsol": -1.617, "LDA": -1.85, "one-shot HSE06": -1.595}, {"member": "n = 2", "note": "It was cut through a plane of cations, which left at least one face grooved or stepped, with its outer plane only partly filled. Its layers here are equal groups of cations in order of their heights as cut, and one may span two planes. It lies on another cut of the crystal than the one that breaks the fewest bonds, on which it ended higher or left its phase. Like films may lie on either cut, and a difference between them can be mainly due to that. The bare film that its change counts from lies on another cut of the crystal, so that change includes rearranging the film from one cut to the other.", "r²SCAN+rVV10": -1.932, "r²SCAN": -1.86, "PBEsol": -1.63, "LDA": -1.934, "one-shot HSE06": -1.726}], "agreement": {"margin": 0.03, "all methods": {"on_each_member's_sign": {"agree": 2, "disagree": 0}, "on_each_pair's_order": {"agree": 0, "disagree": 0, "too_close_to_tell": 1}}, "r²SCAN against r²SCAN+rVV10": {"on_each_member's_sign": {"agree": 2, "disagree": 0}, "on_each_pair's_order": {"agree": 1, "disagree": 0}, "mean_difference": 0.062, "mean_absolute_difference_as_percent_of_the_mean_size": 3.3, "mean_absolute_difference_in_changes_between_members_as_percent_of_their_mean_size": 16.5}, "PBEsol against r²SCAN+rVV10": {"on_each_member's_sign": {"agree": 2, "disagree": 0}, "on_each_pair's_order": {"agree": 0, "disagree": 0, "too_close_to_tell": 1}, "mean_difference": 0.248, "mean_absolute_difference_as_percent_of_the_mean_size": 13.3, "mean_absolute_difference_in_changes_between_members_as_percent_of_their_mean_size": 89.3}, "LDA against r²SCAN+rVV10": {"on_each_member's_sign": {"agree": 2, "disagree": 0}, "on_each_pair's_order": {"agree": 1, "disagree": 0}, "mean_difference": -0.0205, "mean_absolute_difference_as_percent_of_the_mean_size": 1.1, "mean_absolute_difference_in_changes_between_members_as_percent_of_their_mean_size": 30.6}, "one-shot HSE06 against r²SCAN+rVV10": {"on_each_member's_sign": {"agree": 2, "disagree": 0}, "on_each_pair's_order": {"agree": 1, "disagree": 0}, "mean_difference": 0.211, "mean_absolute_difference_as_percent_of_the_mean_size": 11.3, "mean_absolute_difference_in_changes_between_members_as_percent_of_their_mean_size": 8.3}}}, {"quantity": "the mean surface stress, in N/m", "methods_and_checks": ["Single points, in VASP unless another code is named, on r²SCAN+rVV10 structures that the learned potential PET-MAD searched, at 0 K with static nuclei. One-shot HSE06 is HSE06's energy and levels on r²SCAN+rVV10's orbitals, without self-consistency. It hasn't been checked against measurements. A search with twice the effort, from another seed, found a lower form, by over 0.02 J/m², in 3 of 34 films with an ending or moved ions that keep their phase. The largest gain was 0.09 J/m², or 8% of their mean surface energy. The records give the forms so found, but a film with no such start may have missed as much."], "members": [{"member": "n = 1", "r²SCAN+rVV10": -0.43}, {"member": "n = 2", "note": "It was cut through a plane of cations, which left at least one face grooved or stepped, with its outer plane only partly filled. Its layers here are equal groups of cations in order of their heights as cut, and one may span two planes. It lies on another cut of the crystal than the one that breaks the fewest bonds, on which it ended higher or left its phase. Like films may lie on either cut, and a difference between them can be mainly due to that. The bare film that its change counts from lies on another cut of the crystal, so that change includes rearranging the film from one cut to the other.", "r²SCAN+rVV10": -2.69}]}]}